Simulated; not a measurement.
{"formula": "Mg5RhCu4", "space_group": "P4/mmm", "property": "relaxed structure and formation energy", "method": {"name": "r²SCAN", "program": "dft", "known_error": "On alloys and other crystals with few anions or none in our tests, it missed measured formation enthalpies by 0.05 eV per atom and volumes by 1.5% on average. Its competing phases and elements may have used any of our builds. Put on one zero, their energies agreed within 0.13 meV per atom in nine of ten, but about one magnetic run in fifty ended in another state."}, "notes": ["A learned potential took the relaxation's first steps, and DFT finished it. No distortion of lower symmetry was looked for, except any that an order of spins or orbitals brings, so the crystal may be unstable against one.", "The hull is built from a list of measured and predicted phases of these elements, in the same method. Most of those were relaxed by a learned potential and then loosely by DFT, which in a few left the potential's cell as it was.", "In our tests the cohesive energies of 22 transition metals missed by 0.4 eV per atom on average, and a compound carries its elements' errors in proportion.", "The states at the Fermi level are averaged over about 0.1 eV.", "A label such as Mg1 counts that element's sites, in the structure's order.", "The formation energy is relative to hcp Mg, fcc Rh and fcc Cu.", "Our list of phases has no other structure of this formula, so none was compared."], "structure": {"cell": {"a": 3.136, "c": 15.359}, "sites": [["Mg", "1a", 0, 0, 0], ["Mg", "2g", 0, 0, 0.2013], ["Mg", "2g", 0, 0, 0.4043], ["Rh", "1d", 0.5, 0.5, 0.5], ["Cu", "2h", 0.5, 0.5, 0.1013], ["Cu", "2h", 0.5, 0.5, 0.3031]], "relaxed_in": "r²SCAN", "before_relaxation": {"source": "a calculated one from the Alexandria database", "space_group": "P4/mmm", "cell": {"a": 3.185, "c": 15.359}, "sites": [["Mg", "1a", 0, 0, 0], ["Mg", "2g", 0, 0, 0.2006], ["Mg", "2g", 0, 0, 0.4043], ["Rh", "1d", 0.5, 0.5, 0.5], ["Cu", "2h", 0.5, 0.5, 0.1009], ["Cu", "2h", 0.5, 0.5, 0.3021]]}}, "values": {"formation_energy_eV_per_atom": -0.157, "energy_above_hull_meV_per_atom": 61, "cohesive_energy_eV_per_atom": 3.11, "band_gap_eV": 0.0, "states_at_fermi_level_per_eV_per_atom": 0.29, "unenhanced_sommerfeld_coefficient_mJ_per_K2_per_mol_of_atoms": 0.69, "density_g_per_cm3": 5.26, "volume_Å3_per_atom": 15.1, "magnetic_order": "none", "dimensions_of_bonding": 3, "is_polar": false, "nearest_neighbours_Å": {"Mg–Rh": 2.66, "Mg–Cu": 2.7}, "neighbours": {"Mg1": "8 Cu at 2.71 Å and 6 Mg (2 at 3.09 and 4 at 3.14 Å)", "Mg2": "8 Cu (4 at 2.70 and 4 at 2.71 Å) and 6 Mg (1 at 3.09, 1 at 3.12 and 4 at 3.14 Å)", "Mg3": "4 Rh at 2.66 Å, 4 Cu at 2.71 Å and 6 Mg (1 at 2.94, 1 at 3.12 and 4 at 3.14 Å)", "Rh": "8 Mg at 2.66 Å, 2 Cu at 3.02 Å and 4 Rh at 3.14 Å", "Cu1": "8 Mg (4 at 2.70 and 4 at 2.71 Å) and 6 Cu (1 at 3.10, 1 at 3.11 and 4 at 3.14 Å)", "Cu2": "8 Mg at 2.71 Å, 1 Rh at 3.02 Å and 5 Cu (1 at 3.10 and 4 at 3.14 Å)"}, "lowest_mixture_of_other_formulas": [{"formula": "MgCu2", "space_group": "Fd-3m", "share_of_atoms": 0.5, "formation_energy_eV_per_atom": -0.126, "structure_is_from": "the Materials Project"}, {"formula": "Mg4RhCu", "space_group": "I422", "share_of_atoms": 0.4, "formation_energy_eV_per_atom": -0.281, "structure_is_by_analogy": true}, {"formula": "Mg2Rh", "space_group": "I4/mmm", "share_of_atoms": 0.1, "formation_energy_eV_per_atom": -0.429, "structure_is_from": "the Materials Project"}], "energy_above_that_mixture_meV_per_atom": 61}, "notes_on_the_results": {"notes": ["No lower state came from starting with parallel or opposed spins."]}, "run_times": {"relaxation_and_ground_state": ["The learned potential PET-MAD, first guess at the structure, which DFT may not use (10 atoms): 13 s on 4 vCPUs (AMD EPYC).", "r²SCAN single point, 6 runs (10 atoms): from 10 s (64 k-points, spin-polarised) to 22 s (576 k-points) on 4 vCPUs (AMD EPYC), summing to 97 s.", "r²SCAN single point, 4 runs (20 atoms, 128 k-points, spin-polarised, light settings): 15 to 17 s each on 16 vCPUs, summing to 65 s.", "r²SCAN relaxation (10 atoms, 288 k-points, 5 steps): 10 s on 16 vCPUs (AMD EPYC).", "r²SCAN single point with band energies (10 atoms, 324 k-points, bands at 162 k-points): 10 s on 16 vCPUs (AMD EPYC).", "Together these used 30 vCPU-minutes."]}}